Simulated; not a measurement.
{"formula": "Cd3BeSe4", "space_group": "P-43m", "property": "point defect", "of": {"defect": "In on Cd's site"}, "method": {"name": "HSE06 supercell at one k-point, with the atoms held where r²SCAN+rVV10 left them after a search in PBEsol, and corrected for its size", "program": "VASP 6.6.1, with our DFT code for the band gap and the permittivities, and pydefect 0.10.1 for the correction"}, "notes": ["Charges from +1 to −1 were calculated, in a supercell of 48 atoms whose images lie 10.1 Å apart. There, at one mean-value k-point, away from Γ, VASP relaxed twelve defect structures with PBEsol, and then, with r²SCAN+rVV10, the best at each charge that the defect held. A relaxation stops, often at its first step in the second functional, once it is predicted to gain under 4 meV more in the first or 8 meV in the second, and that gain is counted. One that runs out of steps may have up to 50 meV left. The size correction (after Kumagai and Oba) uses a static permittivity of 9.6.", "Only the nearest neighbours are listed, so longer bonds may be left out.", "A shallow level's depth isn't the hybrid's own, since the model takes its mass and permittivity from the study in r²SCAN.", "The remaining notes are on the crystal's structure and ground state.", "The gap in r²SCAN+rVV10 is typically 20 to 30% too narrow, by our tests."], "values": {"host_band_gap_eV": 2.12, "stable_charges": [1, 0], "transition_levels": [{"charges": "+1/0", "above_valence_band_eV": 2.1, "below_conduction_band_eV": 0.02, "kind": "shallow donor"}]}, "structure": {"cell": {"a": 5.855}, "sites": [["Cd", "3c", 0, 0.5, 0.5], ["Be", "1a", 0, 0, 0], ["Se", "4e", 0.2238, 0.2238, 0.2238]], "relaxed_in": "r²SCAN+rVV10", "starting_structure": "a calculated one from the Alexandria database"}, "ground_state": {"method": "r²SCAN+rVV10", "program": "our DFT code", "energy_above_hull_meV_per_atom": 37, "magnetic_order": "none"}, "notes_on_the_results": {"notes": ["VASP then ran HSE06 on three of the defect's structures and on the perfect cell, with the atoms held. Those are the states that were stable in r²SCAN or might become so, and the hybrid hasn't tested any other charge. The valence-band top is the perfect cell's highest level, moved by r²SCAN's step from its k-point to the true top, and the gap of 2.1 eV is HSE06's by our DFT code.", "As the Fermi level rises through the gap, the defect's charge goes from +1 to 0. (+1/0) is shallow: no deeper state of its electron was found, and a hydrogen-like model with a calculated band mass of 0.15 free-electron masses binds it by roughly 0.022 eV. No negative state was found to be stable in the gap (though the crossing (+1/−1) lies only 0.34 eV inside the conduction band).", "Counting from the valence-band top, the study from r²SCAN+rVV10's energies, in the same gap, has (+1/0) shallow, about 0.022 eV from the conduction-band bottom by a hydrogen-like model.", "At a charge of +1, it has 4 Se at 2.58 Å, where Cd had 4 Se at 2.64 Å."], "on_the_method": {"known_error": "Twenty donors' levels were 0.13 eV from measured ones on average, but the eight deeper than 0.1 eV were 0.3 off and the worst 1.2."}}, "run_times": {"this_property": ["Our DFT code, r²SCAN single point, 2 runs (8 atoms): 6 s (54 k-points) and 11 s (256 k-points) on 4 vCPUs (AMD EPYC).", "Our DFT code, r²SCAN single point with band energies, 2 runs (8 atoms, 54 k-points): 7 s (bands at 6 k-points) and 8 s (bands at 19 k-points) on 4 vCPUs (AMD EPYC).", "Our DFT code, HSE06 single point with band energies (8 atoms, 54 k-points, bands at 1 k-point): 24 s on 16 vCPUs (AMD EPYC).", "Our DFT code, r²SCAN single point with band energies (8 atoms, 5×5×5 k-mesh, bands at 4 k-points): 7 s on 4 vCPUs (AMD EPYC).", "Our DFT code, r²SCAN DFPT Γ-point phonons, permittivity and Born charges with their ground state (8 atoms, 5×5×5 k-mesh, further k-points of its own for the field's response): 39 s on 16 vCPUs (AMD EPYC).", "pydefect, finite-size charge corrections, 17 runs: 2 to 4 s each on 4 vCPUs (AMD EPYC), summing to 44 s.", "Its runs, timed or not, include those on the perfect crystal, and the semilocal search for the defect's structures."]}}